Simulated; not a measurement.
{"formula": "BaCa(CO3)2", "space_group": "P2_1/m", "property": "point defect", "of": {"defect": "Ca vacancy"}, "method": {"name": "HSE06 supercell at one k-point, with the atoms held where r²SCAN left them after a search in PBEsol, and corrected for its size", "program": "VASP 6.6.1, with our DFT code for the band gap and the permittivities, and pydefect 0.10.1 for the correction", "known_error": "This sort of defect wasn't checked systematically, but donors' levels deeper than 0.1 eV were 0.3 eV from measured ones on average, and anion vacancies' 0.5 eV; it binds localised holes less deeply than our study in r²SCAN, by up to 2 eV in the widest gaps."}, "notes": ["Charges from +2 to −2 were calculated, in a supercell of 80 atoms whose images lie 10.3 Å apart. There, at one mean-value k-point, away from Γ, VASP relaxed 34 defect structures with PBEsol, and then, with r²SCAN, the best at each charge that the defect held. A relaxation stops, often at its first step in the second functional, once it is predicted to gain under 4 meV more in the first or 8 meV in the second, and that gain is counted. One that runs out of steps may have up to 50 meV left. The size correction (after Kumagai and Oba) uses a static permittivity of 7.4 to 9.6 by axis.", "The remaining notes are on the crystal's structure and ground state.", "The gap in r²SCAN is typically 20 to 30% too narrow, by our tests."], "caution": "Some of these results are doubtful; see the notes after them.", "values": {"host_band_gap_eV": 6.72, "stable_charges": [0, -1, -2], "further_charges_may_be_stable": true, "transition_levels": [{"charges": "0/-1", "above_valence_band_eV": null, "below_conduction_band_eV": null}, {"charges": "-1/-2", "above_valence_band_eV": 1.0, "below_conduction_band_eV": 5.72}]}, "structure": {"cell": {"a": 6.541, "b": 5.249, "c": 8.094, "beta": 106.21}, "sites": [["Ba", "2e", 0.2102, 0.25, 0.3518], ["Ca", "2e", 0.3038, 0.25, 0.8767], ["C", "2e", 0.7478, 0.25, 0.399], ["C", "2e", 0.7531, 0.25, 0.8854], ["O", "2e", 0.64, 0.25, 0.5085], ["O", "2e", 0.9374, 0.25, 0.8638], ["O", "4f", 0.1923, 0.5382, 0.6538], ["O", "4f", 0.3475, 0.5394, 0.1064]], "relaxed_in": "r²SCAN", "starting_structure": "a measured one from the Crystallography Open Database"}, "ground_state": {"method": "r²SCAN", "program": "our DFT code", "energy_above_hull_meV_per_atom": 0, "magnetic_order": "none"}, "notes_on_the_results": {"notes": ["VASP then ran HSE06 on two of the defect's structures and on the perfect cell, with the atoms held. Those are the states that were stable in r²SCAN or might become so, and the hybrid hasn't tested any other charge. The valence-band top is the perfect cell's highest level, moved by r²SCAN's step from its k-point to the true top, and the gap of 6.7 eV is HSE06's by our DFT code.", "As the Fermi level rises through the gap, the defect's charge goes from 0 to −1, then −2. (0/−1) isn't settled: at a charge of 0, a further hole may well be held like the one before it, but this method can't show by how much. (−1/−2) lies 1.00 eV above the valence-band top and 5.72 eV below the conduction-band bottom. It isn't known whether the defect can turn positive.", "Counting from the valence-band top, the study from r²SCAN's energies, in the same gap, has (0/−1) not settled; (−1/−2) at 2.10 eV. That study's energy at a charge of −1 isn't plain r²SCAN's, whose self-interaction tends to spread a carrier. The trapped hole's energy is taken from its orbital, as calculated in the same structure without that carrier.", "At a charge of −2, its 7 nearest O (at first 2.31 to 2.50 Å away) move about 0.2 Å outwards. At a charge of −1, with one unpaired electron and 93% of the atoms' spin on three O, its 7 nearest O (at first 2.31 to 2.50 Å away) move by up to 0.2 Å outwards.", "With self-interaction taken out, the study in r²SCAN traps a hole 2.10 eV from the valence-band top, at a charge of −1. Methods can differ by half an eV or more on such a carrier, even on one structure.", "At a charge of +2 and 0 at least one starting structure didn't settle, or rearranged the whole cell, and is left out. At a charge of 0 or above, the vacancy's holes can bond the anions around it in many ways. So further starting structures brought those anions together, or moved one towards the empty site. The most promising new structures, if any, were also relaxed in r²SCAN, and count where it finds them clearly lower. A still lower one isn't ruled out.", "The study in r²SCAN has these doubts, which the hybrid hasn't tested. With the Fermi level at the conduction-band bottom, Ba on Ca's site and a distant vacancy of Ba together cost 1.1 eV less, so there this vacancy may turn into such a pair.", "HSE06 often makes so wide a gap too narrow, by a few tenths of an eV or, in the widest, by over 2 eV, so levels may lie further from one edge or both than is given, and one just inside the true gap may be missed."]}, "run_times": {"this_property": ["Our DFT code, r²SCAN single point (20 atoms, 36 k-points): 9 s on 4 vCPUs (AMD EPYC).", "Our DFT code, HSE06 single point with band energies (20 atoms, 24 k-points, bands at 2 k-points): 53 s on 16 vCPUs (AMD EPYC).", "Our DFT code, r²SCAN single point with band energies (20 atoms, 72 k-points, bands at 4 k-points): 15 s on 4 vCPUs (AMD EPYC).", "Our DFT code, r²SCAN DFPT Γ-point phonons, permittivity and Born charges with their ground state (20 atoms, 36 k-points, further k-points of its own for the field's response): 36 s on 16 vCPUs (AMD EPYC).", "pydefect, finite-size charge corrections, 28 runs: 1 to 5 s each on 4 vCPUs, summing to 63 s.", "Its runs, timed or not, include those on the perfect crystal, and the semilocal search for the defect's structures."]}}